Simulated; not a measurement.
{"layers_of": "O", "formula": "O", "series": "Only the coverage changes.", "face": "Ni(111)", "about": "Part of a network of reactions for the thermal atomic layer deposition of Ni on itself. The slab was cut from the crystal at rev-vdW-DF2's lattice (a = 3.497 Å), and is 6.1 Å thick, with its lowest 50% of atoms held. It's a magnet in rev-vdW-DF2, with up to 0.7 μB on an atom, and the learned potentials that proposed its structures take no spin. In rev-vdW-DF2's tests of this slab with Cl, CO and an adatom, a finer k-mesh than the energies' moved an energy of adsorption by up to 0.01 eV (0.8%), a wider cell (where the site was the same) by 0.007 eV (0.4%), and more held layers by 0.01 eV (0.6%), where the percentages are of those energies' mean size. r²SCAN+rVV10 makes the clean slab a stronger magnet than rev-vdW-DF2 does (0.81 μB an atom against 0.65), and can stand apart on it: counted from CH₄ and H₂, it puts a C atom 0.48 eV higher, against at most 0.13 on the pure metals without spin.", "method": "Plane-wave PAW DFT in our DFT code. rev-vdW-DF2 made the structures and vibrations, from starts that learned potentials proposed, and r²SCAN+rVV10, optB88-vdW and RPBE are single points on those structures. optB88-vdW is close kin to rev-vdW-DF2, so their agreement shows little. RPBE has no dispersion, so it binds large fragments too weakly, to the slab and to each other. A star marks what is adsorbed. Energies are electronic, with no zero-point energy unless they say so. PET-MAD ran with D3 dispersion. The slab is Ni64, with its lowest 32 atoms held, in a cell of 0.85 nm² by 20 Å, with a dipole correction. Its k-mesh is 2×2 shifted for structures and 3×3 shifted for energies, which are extrapolated from a Gaussian smearing of 0.2 eV. Each energy had a search for lower electronic states. rev-vdW-DF2's also tested for a magnet, and the other methods have spin only where it found one. Each layer is the lowest that was found with every copy whole and touching the slab, and with no atom of the slab over about 1.8 Å from its site. It has to repeat with the cell, so an order that doesn't fit is missed. Copies may not come within bonding distance, of about 1.25 single bonds, except by metal, Si or B atoms, or as bare P. Nothing here tests a layer against breaking up, or against a compound of the film.", "known_errors": ["Against 9 binding energies of H, O and small molecules on Ru, Rh and Ir, derived from measurements, the mean absolute error was 0.33 eV (29% of the mean size) in rev-vdW-DF2, 0.49 (43%) in r²SCAN+rVV10, 0.33 (29%) in optB88-vdW and 0.29 (25%) in RPBE. In rev-vdW-DF2, all of them were too strong. RPBE's error is mostly that of NH₃ and two alkanes, which it binds too weakly or not at all. In rev-vdW-DF2, 7 differences between them of over 0.2 eV (0.61 on average) were 25% off, and 100% had the right sign. So rev-vdW-DF2 missed our pass mark (0.2 eV and 25%, with differences under 50% off and 85% right in sign). Trends between faces are barely tested. No measured case had a halogen, a precursor or a large ligand, or was on Mo or a compound.", "Against the 7 densest layers seen in vacuum on Ru and Rh, the mean absolute error was 0.10 of a layer (17% of the mean size) in rev-vdW-DF2, 0.14 (23%) in r²SCAN+rVV10, 0.10 (17%) in optB88-vdW and 0.08 (14%) in RPBE. Ours end where one more molecule binds by under 30 kT, partly at assumed temperatures, and Cl's and Br's were 56% and 31% too dense in rev-vdW-DF2, though slow sticking may limit the measured ones. Against 2 measured falls of binding with coverage on Ru, the mean absolute error was 0.18 eV (41% of the mean size) in rev-vdW-DF2, 0.15 (34%) in r²SCAN+rVV10, 0.18 (40%) in optB88-vdW and 0.07 (16%) in RPBE. So rev-vdW-DF2 met our pass mark (20% in the layers, and 0.2 eV and 50% in the falls). No measured case was of a large ligand, or on Mo or a compound.", "For 42 random fragments and faces, a search twice as long from another seed differed by 0.010 eV a copy on average over 216 counts (4% of their mean change with coverage), and 0.24 at worst, where no atom of the slab had moved by over 0.8 Å. Where one had, it was 0.037 eV a copy on average over 69 counts (11% of their mean change with coverage), and 0.23 at worst.", "In 54 random cases with no spin in the narrower cells, VASP's r²SCAN+rVV10 gave the changes in a copy's mean energy with coverage within 0.011 eV of this program's on average (2.4% of their mean size), and 0.05 eV at worst."], "search": "At each count the learned potential PET-MAD began 64 to 128 relaxations, of ordered and random arrangements and of changes to the lowest. Another learned potential also ranked the lowest, with short anneals. DFT relaxed up to 4 of each count, and a lower one may exist.", "reaction": "½ O2(g) → O*", "how_to_read": "A further copy's energy is the mean for those added since the row before. Structures have z from the clean slab's highest atom. Only the last listed copy vibrates, with everything else still, and it needn't be a typical one.", "clean_face_in_rev-vdW-DF2": {"sides_Å": [[9.89, 0.0], [-4.95, 8.57]], "repeats_of_its_smallest_cell": 16, "work_function_eV": 5.33, "highest_atoms_Å": "Ni 1.24 0.71 -2.00; Ni 0.00 2.85 -2.00; Ni -1.23 5.00 -2.00; Ni -2.47 7.14 -2.00; Ni 3.71 0.71 -2.00; Ni 2.48 2.85 -2.00; Ni 1.24 4.99 -2.00; Ni 0.00 7.14 -2.00; Ni 6.18 0.71 -2.00; Ni 4.95 2.85 -2.00; Ni 3.71 4.99 -2.00; Ni 2.48 7.14 -2.00; Ni 8.66 0.71 -2.00; Ni 7.42 2.85 -2.00; Ni 6.18 4.99 -2.00; Ni 4.95 7.14 -2.00; Ni 0.00 0.00 0.00; Ni -1.23 2.14 0.00; Ni -2.47 4.28 0.00; Ni -3.71 6.42 0.00; Ni 2.47 0.00 0.00; Ni 1.24 2.14 0.00; Ni 0.00 4.28 0.00; Ni -1.23 6.42 0.00; Ni 4.95 0.00 0.00; Ni 3.71 2.14 0.00; Ni 2.47 4.28 0.00; Ni 1.24 6.42 0.00; Ni 7.42 0.00 0.00; Ni 6.18 2.14 0.00; Ni 4.95 4.28 0.00; Ni 3.71 6.42 0.00"}, "layers": [{"copies": 1, "per_nm²": 1.2, "each_further_copy_eV": {"rev-vdW-DF2": -2.47, "r²SCAN+rVV10": -2.64, "optB88-vdW": -2.5, "RPBE": -2.0, "range": "0.64 eV, 27% of their mean size (0.17 eV without RPBE)", "signs": "agree"}, "in_rev-vdW-DF2": {"copies_by_their_bonds": {"O to 3 Ni": 1}, "bonds_to_the_slab_Å": {"O–Ni": "1.82 to 1.83"}, "mean_bader_charge_e": -0.85, "work_function_eV": 5.5, "moment_of_the_cell_μB": {"clean": 41.45, "with_it": 41.27}, "largest_move_of_a_slab_atom_Å": 0.1, "the_last_copy's_wavenumbers_cm-1": "398 404 496", "structure_Å": "O -1.23 7.85 1.18"}}, {"copies": 4, "per_nm²": 4.7, "each_further_copy_eV": {"rev-vdW-DF2": -2.48, "r²SCAN+rVV10": -2.72, "optB88-vdW": -2.5, "RPBE": -1.98, "range": "0.74 eV, 31% of their mean size (0.24 eV without RPBE)", "signs": "agree"}, "mean_of_all_copies_eV": {"rev-vdW-DF2": -2.48, "r²SCAN+rVV10": -2.7, "optB88-vdW": -2.5, "RPBE": -1.98}, "in_rev-vdW-DF2": {"copies_by_their_bonds": {"O to 3 Ni": 4}, "bonds_to_the_slab_Å": {"O–Ni": "1.82"}, "to_the_nearest_other_copy_Å": "4.94 to 4.95", "mean_bader_charge_e": -0.84, "work_function_eV": 5.99, "moment_of_the_cell_μB": {"clean": 41.45, "with_it": 40.57}, "largest_move_of_a_slab_atom_Å": 0.07, "the_last_copy's_wavenumbers_cm-1": "410 412 503", "structure_Å": "O 4.95 1.42 1.16; O -2.46 5.70 1.16; O 2.48 5.70 1.16; O 0.01 1.42 1.16"}}, {"copies": 6, "per_nm²": 7.1, "each_further_copy_eV": {"rev-vdW-DF2": -1.81, "r²SCAN+rVV10": -1.97, "optB88-vdW": -1.83, "RPBE": -1.28, "range": "0.69 eV, 40% of their mean size (0.16 eV without RPBE)", "signs": "agree"}, "mean_of_all_copies_eV": {"rev-vdW-DF2": -2.26, "r²SCAN+rVV10": -2.46, "optB88-vdW": -2.28, "RPBE": -1.75}, "in_rev-vdW-DF2": {"copies_by_their_bonds": {"O to 3 Ni": 6}, "bonds_to_the_slab_Å": {"O–Ni": "1.79 to 1.84"}, "to_the_nearest_other_copy_Å": "2.77 to 3.62", "mean_bader_charge_e": -0.81, "work_function_eV": 6.35, "moment_of_the_cell_μB": {"clean": 41.45, "with_it": 38.48}, "largest_move_of_a_slab_atom_Å": 0.25, "the_last_copy's_wavenumbers_cm-1": "409 445 511", "structure_Å": "O 0.02 2.84 1.17; O 6.08 3.44 1.18; O -2.41 5.86 1.18; O 3.74 0.69 1.16; O 3.75 8.00 1.17; O 2.37 5.60 1.17"}}, {"copies": 8, "per_nm²": 9.4, "each_further_copy_eV": {"rev-vdW-DF2": -1.61, "r²SCAN+rVV10": -1.59, "optB88-vdW": -1.63, "RPBE": -1.14, "range": "0.49 eV, 33% of their mean size (0.04 eV without RPBE)", "signs": "agree"}, "mean_of_all_copies_eV": {"rev-vdW-DF2": -2.1, "r²SCAN+rVV10": -2.24, "optB88-vdW": -2.12, "RPBE": -1.6}, "in_rev-vdW-DF2": {"copies_by_their_bonds": {"O to 3 Ni": 8}, "bonds_to_the_slab_Å": {"O–Ni": "1.79 to 1.82"}, "to_the_nearest_other_copy_Å": "3.03", "mean_bader_charge_e": -0.78, "work_function_eV": 6.56, "moment_of_the_cell_μB": {"clean": 41.45, "with_it": 35.03}, "largest_move_of_a_slab_atom_Å": 0.24, "the_last_copy's_wavenumbers_cm-1": "418 433 522", "structure_Å": "O 7.31 1.49 1.23; O -3.81 7.91 1.23; O -0.10 5.77 1.23; O 3.61 3.63 1.23; O 0.18 2.75 1.24; O 3.89 0.61 1.24; O 2.66 7.03 1.24; O 6.37 4.89 1.24"}}, {"copies": 9, "per_nm²": 10.6, "each_further_copy_eV": {"rev-vdW-DF2": -0.79, "r²SCAN+rVV10": -1.1, "optB88-vdW": -0.78, "RPBE": -0.06, "range": "1.04 eV, 152% of their mean size (0.32 eV without RPBE)", "signs": "agree"}, "mean_of_all_copies_eV": {"rev-vdW-DF2": -1.95, "r²SCAN+rVV10": -2.11, "optB88-vdW": -1.97, "RPBE": -1.43}, "in_rev-vdW-DF2": {"copies_by_their_bonds": {"O to 3 Ni": 9}, "bonds_to_the_slab_Å": {"O–Ni": "1.78 to 1.83"}, "to_the_nearest_other_copy_Å": "2.54 to 3.07", "mean_bader_charge_e": -0.76, "work_function_eV": 6.71, "moment_of_the_cell_μB": {"clean": 41.45, "with_it": 33.5}, "largest_move_of_a_slab_atom_Å": 0.25, "the_last_copy's_wavenumbers_cm-1": "408 437 525", "structure_Å": "O 3.72 7.63 1.19; O 4.92 1.41 1.18; O -1.16 3.64 1.23; O 3.65 3.64 1.23; O 1.24 5.17 1.19; O -1.23 7.63 1.20; O 7.46 1.41 1.18; O 6.19 5.19 1.23; O 1.24 0.88 1.25"}}, {"copies": 10, "per_nm²": 11.8, "each_further_copy_eV": {"rev-vdW-DF2": -0.87, "r²SCAN+rVV10": -1.1, "optB88-vdW": -0.91, "RPBE": -0.35, "range": "0.75 eV, 93% of their mean size (0.23 eV without RPBE)", "signs": "agree"}, "mean_of_all_copies_eV": {"rev-vdW-DF2": -1.84, "r²SCAN+rVV10": -2.01, "optB88-vdW": -1.86, "RPBE": -1.32}, "in_rev-vdW-DF2": {"copies_by_their_bonds": {"O to 3 Ni": 10}, "bonds_to_the_slab_Å": {"O–Ni": "1.77 to 1.85"}, "to_the_nearest_other_copy_Å": "2.50 to 2.77", "mean_bader_charge_e": -0.74, "work_function_eV": 6.83, "moment_of_the_cell_μB": {"clean": 41.45, "with_it": 33.69}, "largest_move_of_a_slab_atom_Å": 0.57, "the_last_copy's_wavenumbers_cm-1": "409 481 552", "structure_Å": "O -0.11 6.03 1.24; O 7.23 1.31 1.25; O 0.09 1.37 1.27; O 1.58 3.61 1.27; O 2.51 7.11 1.25; O -1.50 3.73 1.31; O 4.95 5.62 1.18; O 3.81 0.58 1.19; O -3.59 7.77 1.16; O 4.97 2.92 1.22"}}, {"copies": 12, "per_nm²": 14.2, "mean_of_all_copies_eV": {"rev-vdW-DF2": -1.61, "r²SCAN+rVV10": -1.81, "optB88-vdW": -1.62, "RPBE": -1.05}, "in_rev-vdW-DF2": {"copies_by_their_bonds": {"O to 3 Ni": 12}, "bonds_to_the_slab_Å": {"O–Ni": "1.78 to 1.82"}, "to_the_nearest_other_copy_Å": "2.37 to 2.69", "mean_bader_charge_e": -0.71, "work_function_eV": 6.91, "moment_of_the_cell_μB": {"clean": 41.45, "with_it": 32.54}, "largest_move_of_a_slab_atom_Å": 0.83, "the_last_copy's_wavenumbers_cm-1": "487 515 583", "structure_Å": "O 5.21 7.28 1.37; O -1.23 7.86 1.14; O -0.05 1.38 1.15; O 6.17 3.63 1.15; O 7.47 1.38 1.15; O -2.53 5.69 1.15; O 2.22 7.28 1.37; O 0.07 5.69 1.15; O 4.94 1.42 1.14; O 1.26 3.63 1.15; O 3.71 4.69 1.37; O 2.49 1.42 1.14"}}, {"copies": 13, "per_nm²": 15.3, "mean_of_all_copies_eV": {"rev-vdW-DF2": -1.48, "r²SCAN+rVV10": -1.67, "optB88-vdW": -1.49, "RPBE": -0.92}, "in_rev-vdW-DF2": {"copies_by_their_bonds": {"O to 3 Ni": 13}, "bonds_to_the_slab_Å": {"O–Ni": "1.78 to 1.83"}, "to_the_nearest_other_copy_Å": "2.43 to 2.61", "mean_bader_charge_e": -0.69, "work_function_eV": 7.01, "moment_of_the_cell_μB": {"clean": 41.45, "with_it": 32.13}, "largest_move_of_a_slab_atom_Å": 0.59, "the_last_copy's_wavenumbers_cm-1": "503 503 505", "structure_Å": "O 5.15 7.25 1.30; O -1.23 7.88 1.14; O 0.00 1.28 1.18; O 6.06 3.63 1.18; O 7.41 1.28 1.18; O -2.59 5.78 1.18; O 2.27 7.26 1.31; O 0.12 5.78 1.18; O 4.92 1.41 1.14; O 1.36 3.63 1.18; O 3.71 4.76 1.31; O 2.50 1.41 1.14; O -1.24 3.57 1.28"}}, {"copies": 14, "per_nm²": 16.5, "each_further_copy_eV": {"rev-vdW-DF2": 0.93, "r²SCAN+rVV10": 0.35, "optB88-vdW": 1.0, "RPBE": 1.74, "range": "1.39 eV, 138% of their mean size (0.65 eV without RPBE)", "signs": "agree"}, "mean_of_all_copies_eV": {"rev-vdW-DF2": -1.31, "r²SCAN+rVV10": -1.53, "optB88-vdW": -1.31, "RPBE": -0.73}, "in_rev-vdW-DF2": {"copies_by_their_bonds": {"O to 3 Ni": 14}, "bonds_to_the_slab_Å": {"O–Ni": "1.76 to 1.84"}, "to_the_nearest_other_copy_Å": "2.36 to 2.69", "mean_bader_charge_e": -0.67, "work_function_eV": 7.08, "moment_of_the_cell_μB": {"clean": 41.45, "with_it": 32.33}, "largest_move_of_a_slab_atom_Å": 0.15, "the_last_copy's_wavenumbers_cm-1": "446 528 562", "structure_Å": "O -3.85 7.93 1.17; O -1.24 7.86 1.23; O 3.71 3.57 1.23; O 5.05 1.43 1.18; O 8.65 0.71 1.19; O -1.24 3.40 1.17; O 1.38 7.93 1.17; O 4.89 5.80 1.18; O 0.01 5.70 1.23; O 6.23 3.47 1.18; O -2.49 5.70 1.23; O 2.53 5.80 1.18; O 2.37 1.43 1.18; O 1.19 3.47 1.18"}}, {"copies": 16, "per_nm²": 18.9, "each_further_copy_eV": {"rev-vdW-DF2": 1.11, "r²SCAN+rVV10": 0.7, "optB88-vdW": 1.12, "RPBE": 1.8, "range": "1.10 eV, 93% of their mean size (0.42 eV without RPBE)", "signs": "agree"}, "mean_of_all_copies_eV": {"rev-vdW-DF2": -1.01, "r²SCAN+rVV10": -1.25, "optB88-vdW": -1.01, "RPBE": -0.41}, "in_rev-vdW-DF2": {"copies_by_their_bonds": {"O to 3 Ni": 16}, "bonds_to_the_slab_Å": {"O–Ni": "1.81"}, "to_the_nearest_other_copy_Å": "2.47", "mean_bader_charge_e": -0.64, "work_function_eV": 7.25, "moment_of_the_cell_μB": {"clean": 41.45, "with_it": 35.66}, "largest_move_of_a_slab_atom_Å": 0.09, "the_last_copy's_wavenumbers_cm-1": "466 482 482", "structure_Å": "O -2.47 5.71 1.20; O 0.00 1.43 1.19; O -1.24 7.85 1.19; O 2.47 1.43 1.20; O 4.94 1.43 1.20; O 7.42 1.43 1.20; O 0.00 5.71 1.20; O 3.71 3.57 1.20; O -1.24 3.57 1.20; O 1.24 7.85 1.20; O 6.18 3.57 1.20; O 2.47 5.71 1.20; O 1.24 3.57 1.20; O 3.71 7.85 1.19; O -3.71 7.85 1.19; O 4.95 5.71 1.19"}}], "denser_layers": "The search stopped once further copies bound over 3.5 eV more weakly than a lone one on PET-MAD. Beyond 14 in the cell further copies bind over 3.5 eV more weakly than a lone one in rev-vdW-DF2, so those rows are forced packings. A real layer may saturate well before that, or take up more by rebuilding the face further.", "whether_the_methods_agree_on_further_copies": {"margin_eV": 0.05, "on_each_member's_sign": {"agree": 8, "disagree": 0}, "on_each_pair's_order": {"agree": 26, "disagree": 0, "too_close_to_tell": 2}}, "at_equilibrium": {"about": "Which of these counts, or none, has the lowest free energy under 10 Pa of O2 as an ideal gas. Every copy is given the last one's harmonic vibrations, or the nearest row's where that copy isn't bound as most are, with modes under 50 cm⁻¹ raised to that. The entropy of their arrangement is left out, so it's rough, and it says nothing of how fast the layer forms, or of whether it reacts instead.", "°C": [200, 300, 400], "copies": {"rev-vdW-DF2": ["10 or more", "10 or more", 8], "r²SCAN+rVV10": ["12 or more", "10 or more", "10 or more"], "optB88-vdW": ["10 or more", "10 or more", 8], "RPBE": [8, 8, 8]}, "the_next_lowest_in_rev-vdW-DF2": ["9, at +0.14 eV a cell", "9, at +0.00 eV a cell", "9, at +0.12 eV a cell"]}, "doubts": ["Some of these results are doubtful; see the notes after them."], "notes_on_the_results": {"doubts": ["The layer of 9 changes the cell's moment by -8.0 μB in rev-vdW-DF2, but by -5.7 in r²SCAN+rVV10, so their magnetic states may differ.", "With 12 in the cell, atoms of the slab move by up to 0.8 Å, which the listed structures don't show. So those energies include a lifting of atoms or a rebuilding of the face, which wasn't searched for itself. They can lie several eV a cell above the lowest, so no further copy's energy is listed between such a row and the next."]}, "run_times": ["a search for a fragment's layers with the learned potential PET-MAD (80 atoms): 1,543 s on 16 vCPUs (Intel Xeon).", "anneals by molecular dynamics, and relaxations with a learned potential, and not DFT, 10 runs (65 to 80 atoms): 72 to 114 s each on one shared H100.", "relaxations with a learned potential, and not DFT, 10 runs (65 to 80 atoms): 1 s each on one shared H100.", "rev-vdW-DF2 relaxation of a slab in our DFT code, 36 runs (64 to 80 atoms): 74 to 543 s each on 16 vCPUs (AMD EPYC, Intel Xeon).", "rev-vdW-DF2 single point on a slab in our DFT code, with a search for lower electronic states, 12 runs (64 to 80 atoms): 79 to 290 s each on 16 vCPUs (AMD EPYC, Intel Xeon).", "r²SCAN+rVV10 single point on a slab in our DFT code, with a search for lower electronic states, 11 runs (64 to 80 atoms): 303 to 1,106 s each on 16 vCPUs (AMD EPYC, Intel Xeon).", "optB88-vdW single point on a slab in our DFT code, with a search for lower electronic states, 11 runs (64 to 80 atoms): 140 to 553 s each on 16 vCPUs (AMD EPYC, Intel Xeon).", "RPBE single point on a slab in our DFT code, with a search for lower electronic states, 11 runs (64 to 80 atoms): 103 to 439 s each on 16 vCPUs (AMD EPYC, Intel Xeon).", "rev-vdW-DF2 force constants of an adsorbate by finite differences in our DFT code, 10 runs (65 to 80 atoms): 96 to 403 s each on 16 vCPUs (AMD EPYC, Intel Xeon)."]}